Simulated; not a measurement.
{"formula": "CsVO3", "space_group": "Pbcm", "property": "phonon spectrum", "method": {"name": "harmonic phonons by finite displacements in r²SCAN", "program": "The DFT code for the forces and phonopy 4.13 for the interpolation, with our own scripts for the force constants and sums", "known_error": "In our tests of r²SCAN on insulators without moments, the highest optical frequency at Γ, without any longitudinal shift, was typically 1.3% from the measured one (91 crystals) and the entropy at 298 K 1.2% (62), with nine in ten within about 6 and 4%, but one soft polar mode was 30% too low."}, "notes": ["The force constants are from frozen waves at 8 distinct wavevectors, on a superlattice that is at least 10 Å across.", "The LO–TO splitting is from Born charges and ε∞ found by perturbation theory with r²SCAN.", "The optical frequencies at Γ are without the shift of the longitudinal modes.", "The sums over the modes are given whether or not the crystal survives to each temperature, and leave out anharmonicity and thermal expansion.", "An instability between the calculated wavevectors could be missed, as could a weak one to a uniform strain.", "The Debye temperature is that of a Debye spectrum with the same mean frequency, and can lie far from the usual one, which rests on the sound waves.", "Wavevectors q are in the reciprocal axes of the conventional cell.", "The remaining notes are on the crystal's structure and ground state.", "In a chromate or an alkali metal's vanadate, the gap in r²SCAN can be too wide, as four were by 15 to 23% in our tests."], "caution": "Some of these results are doubtful; see the notes after them.", "structure": {"cell": {"a": 5.458, "b": 12.305, "c": 5.783}, "sites": [["Cs", "4d", 0.0859, 0.0977, 0.25], ["V", "4d", 0.4494, 0.8279, 0.25], ["O", "4c", 0.4588, 0.25, 0], ["O", "4d", 0.1514, 0.8471, 0.25], ["O", "4d", 0.4102, 0.4451, 0.25]], "relaxed_in": "r²SCAN", "starting_structure": "a measured one from the Crystallography Open Database"}, "values": {"has_imaginary_modes": false, "highest_frequency_cm-1": 999, "optical_frequencies_at_gamma_cm-1": [35, 41, 42, 46, 54, 59, 65, 66, 70, 72, 83, 84, 90, 92, 94, 97, 98, 101, 111, 112, 126, 128, 131, 184, 219, 222, 222, 230, 234, 243, 243, 335, 335, 336, 336, 340, 348, 360, 363, 382, 383, 480, 481, 529, 531, 687, 687, 860, 896, 924, 933, 934, 938, 945, 973, 976, 986], "highest_longitudinal_frequency_at_gamma_cm-1": 999, "frequencies_at_zone_boundary_cm-1": {"q = (0, 1/2, 0)": [22, 22, 26, 26, 38, 38, 49, 49, 57, 57, 72, 72, 76, 76, 89, 89, 91, 91, 109, 109, 111, 111, 112, 112, 130, 130, 204, 204, 222, 222, 232, 232, 243, 243, 336, 336, 338, 338, 342, 342, 361, 361, 384, 384, 481, 481, 530, 530, 687, 687, 898, 898, 932, 932, 936, 936, 974, 974, 984, 984], "q = (1/2, 0, 0)": [27, 40, 41, 47, 48, 50, 52, 55, 61, 64, 72, 72, 72, 75, 84, 94, 95, 100, 101, 102, 104, 104, 108, 113, 123, 125, 184, 220, 222, 222, 226, 229, 233, 238, 330, 334, 335, 338, 339, 348, 365, 371, 376, 382, 480, 481, 528, 531, 687, 687, 843, 864, 943, 943, 957, 965, 971, 977, 979, 992], "q = (0, 0, 1/2)": [35, 35, 45, 45, 48, 48, 52, 52, 68, 68, 69, 69, 79, 79, 84, 84, 93, 93, 98, 98, 122, 122, 134, 134, 202, 202, 207, 207, 214, 214, 227, 227, 262, 262, 263, 263, 349, 349, 356, 356, 366, 366, 369, 369, 506, 506, 506, 506, 829, 829, 854, 854, 931, 931, 932, 932, 962, 962, 970, 970], "q = (1/2, 1/2, 0)": [36, 36, 44, 44, 51, 51, 56, 56, 64, 64, 69, 69, 71, 71, 88, 88, 101, 101, 102, 102, 104, 104, 111, 111, 119, 119, 203, 203, 222, 222, 227, 227, 236, 236, 333, 333, 338, 338, 342, 342, 368, 368, 379, 379, 480, 480, 530, 530, 687, 687, 855, 855, 943, 943, 961, 961, 975, 975, 984, 984], "q = (1/2, 0, 1/2)": [39, 39, 44, 44, 45, 45, 54, 54, 67, 67, 72, 72, 80, 80, 80, 80, 97, 97, 105, 105, 115, 115, 118, 118, 201, 201, 201, 201, 212, 212, 224, 224, 265, 265, 268, 268, 347, 347, 354, 354, 364, 364, 375, 375, 498, 498, 501, 501, 812, 812, 815, 815, 954, 954, 959, 959, 962, 962, 965, 965], "q = (0, 1/2, 1/2)": [40, 40, 40, 40, 51, 51, 51, 51, 66, 66, 66, 66, 85, 85, 85, 85, 92, 92, 92, 92, 128, 128, 128, 128, 205, 205, 205, 205, 221, 221, 221, 221, 263, 263, 263, 263, 353, 353, 353, 353, 367, 367, 367, 367, 506, 506, 506, 506, 840, 840, 840, 840, 932, 932, 932, 932, 966, 966, 966, 966], "q = (1/2, 1/2, 1/2)": [43, 43, 43, 43, 46, 46, 46, 46, 71, 71, 71, 71, 80, 80, 80, 80, 101, 101, 101, 101, 117, 117, 117, 117, 201, 201, 201, 201, 218, 218, 218, 218, 266, 266, 266, 266, 351, 351, 351, 351, 370, 370, 370, 370, 500, 500, 500, 500, 814, 814, 814, 814, 956, 956, 956, 956, 964, 964, 964, 964]}, "dispersion_cm-1": {"(ζ, 0, 0)": {"ζ = 0": [0, 0, 0, 35, 41, 42, 46, 54, 59, 65, 66, 70, 78, 83, 84, 90, 92, 97, 98, 101, 111, 112, 120, 126, 128, 131, 184, 219, 222, 222, 230, 234, 243, 244, 335, 335, 336, 336, 340, 348, 360, 363, 382, 383, 480, 486, 529, 531, 687, 687, 860, 896, 924, 933, 938, 945, 973, 976, 984, 999], "ζ = 1/4*": [22, 24, 35, 42, 43, 46, 50, 53, 55, 61, 68, 71, 79, 79, 87, 91, 92, 97, 100, 103, 106, 108, 113, 123, 125, 126, 184, 219, 222, 222, 229, 231, 238, 241, 332, 335, 337, 337, 338, 348, 364, 366, 377, 385, 479, 484, 529, 531, 687, 687, 851, 878, 938, 939, 947, 955, 970, 976, 983, 995], "ζ = 1/2": [27, 40, 41, 47, 48, 50, 52, 55, 61, 64, 72, 72, 72, 75, 84, 94, 95, 100, 101, 102, 104, 104, 108, 113, 123, 125, 184, 220, 222, 222, 226, 229, 233, 238, 330, 334, 335, 338, 339, 348, 365, 371, 376, 382, 480, 481, 528, 531, 687, 687, 843, 864, 943, 943, 957, 965, 971, 977, 979, 992]}, "(0, ζ, 0)": {"ζ = 0": [0, 0, 0, 35, 41, 42, 46, 55, 59, 65, 66, 70, 72, 83, 85, 90, 92, 94, 98, 101, 111, 112, 122, 126, 128, 131, 184, 219, 222, 222, 230, 234, 243, 243, 335, 335, 336, 336, 341, 348, 360, 363, 382, 386, 480, 481, 529, 531, 687, 687, 896, 900, 931, 933, 934, 938, 973, 976, 982, 986], "ζ = 1/4*": [12, 14, 18, 33, 36, 42, 51, 51, 60, 62, 66, 70, 75, 81, 86, 90, 91, 93, 102, 103, 111, 111, 119, 120, 129, 131, 190, 215, 222, 222, 230, 233, 243, 243, 336, 336, 336, 338, 340, 347, 361, 362, 383, 385, 480, 481, 529, 531, 687, 687, 897, 899, 931, 932, 935, 937, 973, 975, 983, 985], "ζ = 1/2": [22, 22, 26, 26, 38, 38, 49, 49, 57, 57, 72, 72, 76, 76, 89, 89, 91, 91, 109, 109, 111, 111, 112, 112, 130, 130, 204, 204, 222, 222, 232, 232, 243, 243, 336, 336, 338, 338, 342, 342, 361, 361, 384, 384, 481, 481, 530, 530, 687, 687, 898, 898, 932, 932, 936, 936, 974, 974, 984, 984]}, "(0, 0, ζ)": {"ζ = 0": [0, 0, 0, 35, 41, 42, 46, 54, 59, 65, 70, 72, 83, 84, 84, 90, 92, 94, 97, 98, 101, 111, 112, 126, 128, 131, 184, 220, 222, 222, 230, 234, 243, 243, 335, 336, 336, 340, 346, 348, 360, 363, 382, 383, 480, 481, 529, 531, 687, 856, 860, 896, 924, 933, 934, 938, 945, 973, 976, 986], "ζ = 1/4*": [23, 29, 34, 42, 43, 46, 54, 56, 60, 63, 73, 74, 81, 83, 85, 92, 92, 93, 95, 96, 116, 125, 125, 131, 149, 151, 201, 216, 225, 226, 226, 228, 231, 238, 312, 315, 345, 348, 348, 356, 361, 363, 374, 377, 486, 487, 525, 527, 751, 855, 857, 878, 927, 932, 933, 936, 950, 966, 972, 980], "ζ = 1/2": [35, 35, 45, 45, 48, 48, 52, 52, 68, 68, 69, 69, 79, 79, 84, 84, 93, 93, 98, 98, 122, 122, 134, 134, 202, 202, 207, 207, 214, 214, 227, 227, 262, 262, 263, 263, 349, 349, 356, 356, 366, 366, 369, 369, 506, 506, 506, 506, 829, 829, 854, 854, 931, 931, 932, 932, 962, 962, 970, 970]}}, "density_of_states": {"bin_width_cm-1": 50, "percent_of_modes": [10, 21, 11, 2, 12, 2, 7, 8, 0, 3, 4, 0, 0, 1, 1, 1, 2, 2, 5, 9]}, "mean_frequency_cm-1": 338, "mean_frequency_by_element_cm-1": {"Cs": 61, "V": 405, "O": 408}, "debye_temperature_of_the_mean_frequency_K": 649, "widest_gap_cm-1": 156, "branch_groups": [{"branches": 44, "range_cm-1": [0, 386], "kinetic_energy_percent": {"O": 57, "Cs": 27, "V": 16}}, {"branches": 4, "range_cm-1": [477, 531], "kinetic_energy_percent": {"V": 57, "O": 43}}, {"branches": 4, "range_cm-1": [687, 900], "kinetic_energy_percent": {"O": 78, "V": 22}}, {"branches": 8, "range_cm-1": [924, 999], "kinetic_energy_percent": {"O": 76, "V": 24}}], "zero_point_energy_meV_per_atom": 62.9, "vibrational_free_energy_meV_per_atom": {"50 K": 62, "100 K": 57, "200 K": 40, "298 K": 14, "600 K": -101, "1000 K": -309}, "vibrational_entropy_J_per_K_mol_atoms": {"50 K": 5.2, "100 K": 11.8, "200 K": 21.6, "298 K": 28.8, "600 K": 43.6, "1000 K": 55.7}, "isochoric_heat_capacity_J_per_K_mol_atoms": {"50 K": 7.3, "100 K": 11.8, "200 K": 16.6, "298 K": 19.3, "600 K": 22.8, "1000 K": 24.1}, "isochoric_specific_heat_at_298_K_J_per_g_K": 0.415, "mean_on_site_force_constant_N_per_m": {"Cs": 35, "V": 798, "O": 250}, "rms_displacement_along_one_axis_at_298_K_Å": null, "rms_displacement_along_one_axis_at_0_K_Å": null, "rms_displacement_by_axis_at_298_K_Å": null}, "ground_state": {"method": "r²SCAN", "program": "dft", "energy_above_hull_meV_per_atom": 0, "magnetic_order": "none"}, "notes_on_the_results": {"notes": ["No mode is imaginary at the wavevectors that were calculated. Between them the interpolation dips to 14i cm⁻¹ in a few modes, which is probably its own error. Calculated directly at q = (1/5, 2/5, 0), where it gave 14i, the lowest mode is 22 cm⁻¹.", "The zone's boundary is listed only where a wave doubles the cell. The softest mode there has 62% of its kinetic energy on Cs, 20% on V and 18% on O, and moves the atoms mostly along a.", "The displacements are unsettled and may be far off, and the sums at 50 to 200 K are less sure than the rest, since they rest on the longest waves, which the interpolation makes too soft.", "The dispersion's lines are in the reciprocal axes of the conventional cell, and run from Γ up to the wave that doubles the primitive cell. A point with * is interpolated, which is least sure for the lowest branches, and can make a real mode imaginary. At ζ = 0 the longitudinal modes have their shift for that direction. Here the interpolation may well make the lowest modes too soft.", "The remaining notes are on the crystal's structure and ground state.", "Learned potentials relaxed some other structures of this formula and put them higher, and DFT didn't calculate them, so one may still be lower."]}, "run_times": {"this_property": ["r²SCAN single point, 2 runs (20 atoms): 26 s (64 k-points) and 27 s (75 k-points) on 4 vCPUs (AMD EPYC).", "r²SCAN single point, 101 runs: from 14 s (20 atoms, 64 k-points) to 92 s (100 atoms, 15 k-points) on 16 vCPUs (AMD EPYC), summing to 56 min.", "r²SCAN DFPT permittivity and Born charges with their ground state (20 atoms, 24 k-points, further k-points of its own for the field's response): 8 s on 16 vCPUs (AMD EPYC).", "phonopy, phonon spectrum and thermal properties from given force constants (20 atoms): 4 s on 4 vCPUs (AMD EPYC).", "phonopy, phonon density of states from given force constants (20 atoms): 3 s on 4 vCPUs (AMD EPYC).", "phonopy, phonon dispersion from given force constants (20 atoms): 2 s on 4 vCPUs (AMD EPYC).", "Together these used 15 vCPU-hours."]}}